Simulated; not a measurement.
{"formula": "AgSeO3", "space_group": "C2/m", "property": "barrier to an ion's migration", "of": {"ion": "Ag", "charge": 2, "mechanism": "vacancy", "path": "the easiest"}, "method": {"name": "a search for hops in the learned potential PET-OMat, which gave no path to be calculated in r²SCAN+rVV10", "program": "UPET 0.3.1 and ASE 3.30", "known_error": "For doubly charged ions in magnets we have compared only two barriers with measurements, and r²SCAN+U was within the measured range for Co in CoO, and 0.4 eV above it for Ni in NiO, where half of that came from a saddle that ended in a higher electronic state."}, "notes": ["Within one search, any second potential only recalculates the energies, with no atom moved, and its figures aren't given here.", "The remaining notes are on the crystal's structure and ground state.", "Without a U, the gap in r²SCAN+rVV10 of a compound with moments on an open d shell can be several times too narrow.", "r²SCAN+rVV10 can choose the wrong magnetic order, or give one to a crystal that really has none."], "caution": "Some of these results are doubtful; see the notes after them.", "structure": {"cell": {"a": 6.385, "b": 7.591, "c": 7.249, "beta": 117.92}, "sites": [["Ag", "4e", 0.25, 0.25, 0], ["Se", "4i", 0.1647, 0, 0.3554], ["O", "4i", 0.1286, 0, 0.848], ["O", "8j", 0.2728, 0.1787, 0.2915]], "relaxed_in": "r²SCAN+rVV10", "starting_structure": "a calculated one, made by putting other elements into a structure from the Materials Project or the Crystallography Open Database and relaxing it with the learned potential PET-OMat"}, "values": {"barrier_eV": null}, "ground_state": {"method": "r²SCAN+rVV10", "program": "dft", "energy_above_hull_meV_per_atom": 56, "magnetic_order": "antiferromagnetic"}, "notes_on_the_results": {"notes": ["No barrier is given, since the perfect crystal is unstable in the learned potential PET-OMat: relaxed from small random shifts, its atoms end up to 0.5 Å from their sites, and its energy falls by 9 meV per atom, which is too far for the search to follow hops between those sites. That rests on structures that the potential relaxed and DFT didn't.", "The remaining notes are on the crystal's structure and ground state.", "Another structure of this formula, one built by analogy in space group Pnma, lies 36 meV per atom below the crystal."]}, "run_times": {"this_property": ["The learned potential PET-OMat, relaxations and nudged elastic bands for a vacancy's hops, unfinished (79 atoms): 20 s on 16 vCPUs (AMD EPYC)."]}}